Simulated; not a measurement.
{"formula": "TiO2", "space_group": "P4_2/mnm", "property": "point defect", "of": {"defect": "Ni on Ti's site"}, "method": {"name": "HSE06 supercell at one k-point, with the atoms relaxed from where r²SCAN left them after a search in PBEsol, and corrected for its size", "program": "VASP 6.6.1, with our DFT code for the band gap and the permittivities, and pydefect 0.10.1 for the correction", "known_error": "Twelve levels of V to Ni in five semiconductors, none an oxide or halide, lay 0.2 eV too near the valence band on average and up to 0.75; those tests had no relaxation in the hybrid. This method failed a later check on 3d metals on a host atom's site, though it would have passed without the cases in Ge. It missed 10 of 29 measured levels, and we allowed at most a fifth. With each missed one put at a band edge, it was off by 22% of the gap on average, and a guess of mid-gap by 22%. That leaves out 16 more, which it hadn't settled or hadn't been run for. Of the 14 in hosts other than Ge it missed 1, and was off by 9%, against that guess's 22%."}, "notes": ["Charges from 0 to −4 were calculated, in a supercell of 78 atoms whose images lie 9.7 Å apart. There, at one mean-value k-point, away from Γ, VASP relaxed 28 defect structures with PBEsol, and then, with r²SCAN, the best at each charge that the defect held. A relaxation stops, often at its first step in the second functional, once it is predicted to gain under 4 meV more in the first or 8 meV in the second, and that gain is counted. One that runs out of steps may have up to 50 meV left. The size correction (after Kumagai and Oba) uses a static permittivity of over 200.", "Only the nearest neighbours are listed, so longer bonds may be left out.", "In such a compound of Ti, HSE06's gap may be too wide as well as too narrow, and the levels' depths err with it.", "The remaining notes are on the crystal's structure and ground state.", "A real form can lie above another if it is made at high pressure or temperature. DFT can also misrank two forms, as r²SCAN puts rutile above anatase, and hcp Co above bcc.", "The gap in r²SCAN is typically 20 to 30% too narrow, by our tests."], "caution": "Some of these results are doubtful; see the notes after them.", "structure": {"cell": {"a": 4.597, "c": 2.954}, "sites": [["Ti", "2a", 0, 0, 0], ["O", "4f", 0.3046, 0.3046, 0]], "relaxed_in": "r²SCAN", "starting_structure": "a measured one from the Crystallography Open Database"}, "values": {"host_band_gap_eV": 3.4, "stable_charges": [0, -1, -2], "further_charges_may_be_stable": true, "transition_levels": [{"charges": "0/-1", "above_valence_band_eV": 0.45, "below_conduction_band_eV": 2.95}, {"charges": "-1/-2", "above_valence_band_eV": 0.79, "below_conduction_band_eV": 2.61}], "capture_of_a_carrier": {"charge_before": -1, "captures": "electron", "zero_phonon_line_eV": 2.61, "relaxation_energy_eV": 1.1, "mean_phonon_energy_meV": 75, "huang_rhys_factor": 14.6, "classical_barrier_to_nonradiative_capture_eV": 0.51, "emission_peak_if_radiative_eV": 1.51, "emission_width_at_300_K_eV": 0.72}}, "ground_state": {"method": "r²SCAN", "program": "our DFT code", "energy_above_hull_meV_per_atom": 14, "magnetic_order": "none"}, "notes_on_the_results": {"notes": ["VASP then relaxed the perfect cell and five of the defect's structures in HSE06, on the same lattice. The perfect cell's atoms moved by up to 0.01 Å, which gained 0.03 eV, and the defect's structures were given the same moves beforehand. The valence-band top is the perfect cell's highest level, moved by r²SCAN's step from its k-point to the true top. The gap of 3.40 eV is HSE06's by our DFT code on r²SCAN's structure, plus the 0.02 eV by which relaxing widened it at the cell's k-point.", "With r²SCAN, VASP also ran the states that are stable or nearly so in a larger supercell, of 192 atoms whose images lie 13.0 Å apart, but not every run there finished and came to rest. So they all keep the first cell's energies.", "As the Fermi level rises through the gap, the defect's charge goes from 0 to −1, then −2. (0/−1) lies 0.45 eV above the valence-band top and 2.95 eV below the conduction-band bottom. (−1/−2) lies 0.79 eV above the valence-band top and 2.61 eV below the conduction-band bottom. No positive state was found to be stable in the gap.", "Counting from the valence-band top, the study from r²SCAN's energies, in HSE06's gap of 3.38 eV on r²SCAN's structure, has (0/−1) at 0.98 eV; (−1/−2) at 1.20 eV.", "At a charge of −2, with two unpaired electrons and 86% of the atoms' spin on one Ni, it has 6 O at 2.05 Å, where Ti had 6 O at 1.94 to 1.99 Å. At a charge of −1, with one unpaired electron and 76% of the atoms' spin on one Ni, it has 6 O at 1.91 to 2.05 Å, where Ti had 6 O at 1.94 to 1.99 Å. At a charge of 0, it has 6 O at 1.89 Å, where Ti had 6 O at 1.94 to 1.99 Å.", "In HSE06 some of the charge is in a band at a charge of −4, so that state is left out.", "The defect's own relaxation in HSE06 gained 0.01 eV at 0, 0.03 eV at −1 and 0.04 eV at −2.", "At a charge of −1 the defect can capture an electron from the conduction-band bottom, which frees 2.61 eV. The atoms then move, by 1.5 amu^½ Å in mass-weighted distance, and give 1.10 eV to phonons, so the emission peaks at 1.51 eV. Of that relaxation, 0.30 eV is the correction for the cell's size, mostly for the ions' polarisation beyond it. The motion and its forces are only those within the cell. By the forces that set off that motion, the phonons' mean energy is 75 meV, and so the Huang–Rhys factor is 15. That makes the band 0.68 eV wide at half its height in the cold, and 0.72 eV at 300 K. The two states' parabolas cross 0.51 eV up, which is the classical barrier to capture without light. Any error in HSE06's gap passes into these energies. Stiff modes rule the phonons' mean energy, so the Huang–Rhys factor is a lower bound. This isn't the light of a transition within Ni's own d or f shells, which wasn't calculated. In our one test, HSE06 put the emission of C in GaN 0.6 eV too low.", "Where Ni has a partly filled d or f shell, its levels are less sure, since its starting structures and spins come from semilocal functionals, and a hybrid too can misplace such a shell. At a charge of −4 a state with two unpaired electrons lay lowest in PBEsol, but had some of its charge in a band. So the one that was kept, with no unpaired electrons, may be an excited state, and that charge more stable than it seems. No run was made at a positive charge, since the search stops where PBEsol shows no level of the defect's own for more holes, so such a state isn't ruled out. Not every starting structure settled in the search for a distortion that traps a hole at a charge of −4, so a lower state at a charge of −3 may have been missed.", "These further numbers aren't settled. A state at a charge of −4 isn't counted, since a carrier is held only weakly or loosely, and a distortion that wasn't calculated might trap it. If it is counted, then by HSE06's own states, at 0, −1, −2 and −4, (−2/−4) lies 0.26 eV below the conduction-band bottom.", "The functionals r²SCAN and HSE06 agree that this defect can turn negative (an acceptor level), and that it is stable at a charge of 0, −1 and −2. A level counts here however deep it is, and needn't dope the crystal. Further charges may be stable in each. The defect has no settled list of charges in DD-RSH-CAM. Of the levels that can be compared, (0/−1) differs most: r²SCAN and HSE06 put it 29% and 13% of the way up their gaps, and differ by 16% of the gap. Levels that aren't settled in DD-RSH-CAM are left out of this comparison, and the functionals may differ more on those. These results aren't independent: each hybrid starts from r²SCAN's structures and spins and tries no other charge, and r²SCAN takes HSE06's band edges.", "Across a series of dopants on Ti's site in this crystal, r²SCAN, HSE06 and DD-RSH-CAM mostly agree on the trend of the levels that all three give as values. Among 10 dopants, 41 pairs of those levels have the same charges and lie at least 5% of the gap apart in some functional, and all three put 37 of these pairs in the same order. That leaves out any level that one of them doesn't settle, on which they may agree less. On whether a dopant can turn positive, negative, both or neither anywhere in the gap, they agree for 12 of the 13 whose stable charges all three give.", "The remaining notes are on the crystal's structure and ground state.", "The crystal lies 14 meV per atom above another structure of this formula, a measured one (COD 7206075) in space group I4_1/amd."]}, "run_times": {"this_property": ["Our DFT code, r²SCAN single point (6 atoms, 144 k-points): 5 s on 4 vCPUs (AMD EPYC).", "Our DFT code, HSE06 single point with band energies (6 atoms, 200 k-points, bands at 3 k-points): 17 s on 16 vCPUs (AMD EPYC).", "Our DFT code, r²SCAN single point with band energies (6 atoms, 490 k-points, bands at 4 k-points): 9 s on 4 vCPUs (Intel Xeon).", "Our DFT code, r²SCAN DFPT Γ-point phonons, permittivity and Born charges with their ground state (6 atoms, 216 k-points, further k-points of its own for the field's response): 23 s on 4 vCPUs (AMD EPYC).", "Our DFT code, r²SCAN DFPT Γ-point phonons with their ground state (6 atoms, 882 k-points): 14 s on 16 vCPUs (AMD EPYC).", "pydefect, finite-size charge corrections, 34 runs: 2 to 3 s each on 4 vCPUs, summing to 81 s.", "Its runs, timed or not, include those on the perfect crystal, and the semilocal search for the defect's structures."]}}